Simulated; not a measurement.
{"series": "Guests at the coincidence interface of Mo(110) with TiN(001)", "what_changes": "the guest", "about": "These values are gathered from the members' own records, and the series may have further members that aren't given here. A pair of members is compared in the methods that have both. The methods disagree on it if two put it in opposite orders, each by more than any stated margin, and it's otherwise too close to tell if one is within that margin. Signs are counted likewise. A percentage is null where the mean size is within the margin. Agreement between methods doesn't show that they're right.", "quantities": [{"quantity": "segregation energy, in eV: the guest's lowest form at the interface less its lowest in the bulk, so negative where it's bound", "methods_and_checks": [{"for": ["H", "B", "C", "N", "O", "F", "Mg", "Al", "Si", "P", "S", "Cl", "Ar", "Sc", "Ti", "Ni", "Cu", "Zn", "Ga", "Ge", "Y", "Zr", "Nb", "Ru", "Pd", "Ag", "In", "Sn", "Sb", "Hf", "Ta", "W", "Re", "Pt", "Au", "Bi"], "about": "r²SCAN relaxations, from a learned potential's search, with the other methods as single points on those structures, scaled to their own lattices. They're at 0 K, with one guest in a small periodic cell. In our tests on 6 cases at interfaces, twice the area moved the lowest segregation energy by 0.04 eV on average (8% of the mean size, and at most 0.11 eV), and the change in the work of separation by 0.07 eV on average (8% of the mean size, and at most 0.18 eV). Harder searches on other potentials found a form over 0.05 eV lower, in the bulk or at the interface, in none of 20 random cases, and on the faces in 4 of 20. None of those tests had a compound wire or SiO2. Too few measurements could be compared to pass or fail our segregation energies at interfaces. Against the only one, a loosely measured enthalpy at Al's interface with Al₂O₃, r²SCAN bound the guest too weakly, by 57% of the measured size."}, {"for": ["Mn", "Co"], "about": "r²SCAN relaxations, from a learned potential's search, with the other methods as single points on those structures, scaled to their own lattices. They're at 0 K, with one guest in a small periodic cell. In our tests on 6 cases at interfaces, twice the area moved the lowest segregation energy by 0.04 eV on average (8% of the mean size, and at most 0.11 eV), and the change in the work of separation by 0.07 eV on average (8% of the mean size, and at most 0.18 eV). Harder searches on other potentials found a form over 0.05 eV lower, in the bulk or at the interface, in none of 20 random cases, and on the faces in 4 of 20. None of those tests had a compound wire or SiO2. Too few measurements could be compared to pass or fail our segregation energies at interfaces. Against the only one, a loosely measured enthalpy at Al's interface with Al₂O₃, r²SCAN bound the guest too weakly, by 57% of the measured size."}], "members": [{"member": "H", "r²SCAN": -0.94, "PBEsol": -1.01, "RPBE": -0.89}, {"member": "B", "r²SCAN": -4.03, "PBEsol": -4.05, "RPBE": -3.69}, {"member": "C", "note": "In PBEsol, at the interface, there's no value. Another form or spin state lies over 0.05 eV below r²SCAN's lowest there, in that method.", "r²SCAN": -2.68, "RPBE": -2.4}, {"member": "N", "r²SCAN": -2.32, "PBEsol": -2.27, "RPBE": -2.12}, {"member": "O", "r²SCAN": -2.72, "PBEsol": -2.67, "RPBE": -2.51}, {"member": "F", "r²SCAN": -3.24, "PBEsol": -3.15, "RPBE": -2.97}, {"member": "Mg", "r²SCAN": -0.64, "PBEsol": -0.71, "RPBE": -0.69}, {"member": "Al", "r²SCAN": -0.03, "PBEsol": 0.01, "RPBE": -0.01}, {"member": "Si", "r²SCAN": -1.51, "PBEsol": -1.48, "RPBE": -1.43}, {"member": "P", "r²SCAN": -2.97, "PBEsol": -2.87, "RPBE": -2.79}, {"member": "S", "r²SCAN": -3.48, "PBEsol": -3.35, "RPBE": -3.12}, {"member": "Cl", "r²SCAN": -2.85, "PBEsol": -2.43, "RPBE": -2.69}, {"member": "Ar", "r²SCAN": -3.51, "PBEsol": -3.02, "RPBE": -3.27}, {"member": "Sc", "r²SCAN": -0.8, "PBEsol": -0.79, "RPBE": -0.79}, {"member": "Ti", "r²SCAN": -0.09, "PBEsol": -0.1, "RPBE": -0.12}, {"member": "Mn"}, {"member": "Co", "r²SCAN": -1.24, "PBEsol": -1.82, "RPBE": -1.47}, {"member": "Ni", "r²SCAN": -1.75, "PBEsol": -1.81, "RPBE": -1.56}, {"member": "Cu", "r²SCAN": -1.23, "PBEsol": -1.3, "RPBE": -1.07}, {"member": "Zn", "r²SCAN": -0.63, "PBEsol": -0.71, "RPBE": -0.49}, {"member": "Ga", "r²SCAN": -0.6, "PBEsol": -0.66, "RPBE": -0.49}, {"member": "Ge", "r²SCAN": -1.12, "PBEsol": -1.13, "RPBE": -1.0}, {"member": "Y", "r²SCAN": -1.69, "PBEsol": -1.64, "RPBE": -1.61}, {"member": "Zr", "r²SCAN": -0.81, "PBEsol": -0.82, "RPBE": -0.77}, {"member": "Nb", "r²SCAN": -0.23, "RPBE": -0.21}, {"member": "Ru", "r²SCAN": -0.84, "PBEsol": -0.77, "RPBE": -0.8}, {"member": "Pd", "r²SCAN": -1.26, "PBEsol": -1.2, "RPBE": -1.22}, {"member": "Ag", "r²SCAN": -1.1, "PBEsol": -1.08, "RPBE": -1.12}, {"member": "In", "r²SCAN": -0.52, "PBEsol": -0.55, "RPBE": -0.57}, {"member": "Sn", "r²SCAN": -0.57, "PBEsol": -0.63, "RPBE": -0.61}, {"member": "Sb", "r²SCAN": -0.8, "PBEsol": -0.84, "RPBE": -0.81}, {"member": "Hf", "r²SCAN": -0.55, "PBEsol": -0.59, "RPBE": -0.57}, {"member": "Ta", "r²SCAN": -0.03, "PBEsol": -0.09, "RPBE": -0.05}, {"member": "W", "r²SCAN": 0.03, "PBEsol": 0.02, "RPBE": 0.02}, {"member": "Re", "r²SCAN": -0.25, "RPBE": -0.25}, {"member": "Pt", "r²SCAN": -1.19, "PBEsol": -1.12, "RPBE": -1.14}, {"member": "Au", "r²SCAN": -1.13, "PBEsol": -1.1, "RPBE": -1.13}, {"member": "Bi", "r²SCAN": -1.21, "PBEsol": -1.26, "RPBE": -1.23}]}, {"quantity": "change in the ideal work of separation, in eV for each guest, when the interface is parted into two free faces, with the guest on the face of the wire", "methods_and_checks": [{"for": ["H", "B", "C", "N", "O", "F", "Mg", "Al", "Si", "P", "S", "Cl", "Ar", "Sc", "Ti", "Ni", "Cu", "Zn", "Ga", "Ge", "Y", "Zr", "Nb", "Ru", "Pd", "Ag", "In", "Sn", "Sb", "Hf", "Ta", "W", "Pt", "Au"], "about": "r²SCAN relaxations, from a learned potential's search, with the other methods as single points on those structures, scaled to their own lattices. They're at 0 K, with one guest in a small periodic cell. In our tests on 6 cases at interfaces, twice the area moved the lowest segregation energy by 0.04 eV on average (8% of the mean size, and at most 0.11 eV), and the change in the work of separation by 0.07 eV on average (8% of the mean size, and at most 0.18 eV). Harder searches on other potentials found a form over 0.05 eV lower, in the bulk or at the interface, in none of 20 random cases, and on the faces in 4 of 20. None of those tests had a compound wire or SiO2. This sort missed its lab check, of the sign of a guest's effect on adhesion. With the guest in the lowest form that counted on either face, r²SCAN (in some cases r²SCAN+rVV10) had the right sign in 12 of 13 cases where it lowers a measured adhesion, and in 6 of 11 where it raises one (3 of 11 before we found values on oxides' faces unsound, and stopped counting them). With the guest kept on the wire's face those were 9 of 13 and 9 of 11. Most of the measurements are loose, and a bare face can be far more reactive than a real one."}, {"for": ["Mn", "Co"], "about": "r²SCAN relaxations, from a learned potential's search, with the other methods as single points on those structures, scaled to their own lattices. They're at 0 K, with one guest in a small periodic cell. In our tests on 6 cases at interfaces, twice the area moved the lowest segregation energy by 0.04 eV on average (8% of the mean size, and at most 0.11 eV), and the change in the work of separation by 0.07 eV on average (8% of the mean size, and at most 0.18 eV). Harder searches on other potentials found a form over 0.05 eV lower, in the bulk or at the interface, in none of 20 random cases, and on the faces in 4 of 20. None of those tests had a compound wire or SiO2. This sort missed its lab check, of the sign of a guest's effect on adhesion. With the guest in the lowest form that counted on either face, r²SCAN (in some cases r²SCAN+rVV10) had the right sign in 12 of 13 cases where it lowers a measured adhesion, and in 6 of 11 where it raises one (3 of 11 before we found values on oxides' faces unsound, and stopped counting them). With the guest kept on the wire's face those were 9 of 13 and 9 of 11. Most of the measurements are loose, and a bare face can be far more reactive than a real one."}], "members": [{"member": "H", "note": "So its faces are metastable, and the value of a guest that disturbs them is unsure by up to about 1.6 eV.", "r²SCAN": -0.67, "PBEsol": -0.51, "RPBE": -0.62}, {"member": "B", "note": "So its faces are metastable, and the value of a guest that disturbs them is unsure by up to about 1.6 eV.", "r²SCAN": 1.07, "PBEsol": 1.17, "RPBE": 1.1}, {"member": "C", "note": "In PBEsol, at the interface, there's no value. Another form or spin state lies over 0.05 eV below r²SCAN's lowest there, in that method. So its faces are metastable, and the value of a guest that disturbs them is unsure by up to about 1.6 eV.", "r²SCAN": 0.37, "RPBE": 0.36}, {"member": "N", "note": "Relaxed again without the guest, the host of the form on the Mo ends in another form, 1.51 eV below the clean parted cell in r²SCAN. The guest's energies there count from that host. If it takes that form only once the guest has gone, they're too high by as much. So its faces are metastable, and the value of a guest that disturbs them is unsure by up to about 1.6 eV.", "r²SCAN": -0.29, "PBEsol": -0.23, "RPBE": -0.5}, {"member": "O", "note": "So its faces are metastable, and the value of a guest that disturbs them is unsure by up to about 1.6 eV.", "r²SCAN": -1.71, "PBEsol": -1.72, "RPBE": -1.89}, {"member": "F", "note": "Relaxed again without the guest, the host of the form on the Mo ends in another form, 1.51 eV below the clean parted cell in r²SCAN. The guest's energies there count from that host. If it takes that form only once the guest has gone, they're too high by as much. So its faces are metastable, and the value of a guest that disturbs them is unsure by up to about 1.6 eV.", "r²SCAN": -2.59, "PBEsol": -2.63, "RPBE": -2.74}, {"member": "Mg", "note": "So its faces are metastable, and the value of a guest that disturbs them is unsure by up to about 1.6 eV.", "r²SCAN": -1.37, "PBEsol": -1.38, "RPBE": -1.15}, {"member": "Al", "note": "So its faces are metastable, and the value of a guest that disturbs them is unsure by up to about 1.6 eV.", "r²SCAN": -1.0, "PBEsol": -1.05, "RPBE": -0.9}, {"member": "Si", "note": "So its faces are metastable, and the value of a guest that disturbs them is unsure by up to about 1.6 eV.", "r²SCAN": -0.99, "PBEsol": -0.9, "RPBE": -0.82}, {"member": "P", "note": "So its faces are metastable, and the value of a guest that disturbs them is unsure by up to about 1.6 eV.", "r²SCAN": -0.79, "PBEsol": -0.65, "RPBE": -0.65}, {"member": "S", "note": "So its faces are metastable, and the value of a guest that disturbs them is unsure by up to about 1.6 eV.", "r²SCAN": -1.7, "PBEsol": -1.26, "RPBE": -1.61}, {"member": "Cl", "note": "Relaxed again without the guest, the host of the form on the Mo ends in another form, 1.51 eV below the clean parted cell in r²SCAN. The guest's energies there count from that host. If it takes that form only once the guest has gone, they're too high by as much. So its faces are metastable, and the value of a guest that disturbs them is unsure by up to about 1.6 eV.", "r²SCAN": -3.84, "PBEsol": -3.59, "RPBE": -3.59}, {"member": "Ar", "note": "Relaxed again without the guest, the host of the form on the Mo ends in another form, 1.51 eV below the clean parted cell in r²SCAN. The guest's energies there count from that host. If it takes that form only once the guest has gone, they're too high by as much. So its faces are metastable, and the value of a guest that disturbs them is unsure by up to about 1.6 eV.", "r²SCAN": -5.14, "PBEsol": -4.91, "RPBE": -5.09}, {"member": "Sc", "note": "Relaxed again without the guest, the host of the form on the Mo ends in another form, 1.51 eV below the clean parted cell in r²SCAN. The guest's energies there count from that host. If it takes that form only once the guest has gone, they're too high by as much. So its faces are metastable, and the value of a guest that disturbs them is unsure by up to about 1.6 eV.", "r²SCAN": -0.69, "PBEsol": -0.69, "RPBE": -0.59}, {"member": "Ti", "note": "So its faces are metastable, and the value of a guest that disturbs them is unsure by up to about 1.6 eV.", "r²SCAN": -0.12, "PBEsol": -0.11, "RPBE": -0.06}, {"member": "Mn", "note": "So its faces are metastable, and the value of a guest that disturbs them is unsure by up to about 1.6 eV.", "r²SCAN": -0.67}, {"member": "Co", "note": "Relaxed again without the guest, the host of the form on the Mo ends in another form, 1.51 eV below the clean parted cell in r²SCAN. The guest's energies there count from that host. If it takes that form only once the guest has gone, they're too high by as much. So its faces are metastable, and the value of a guest that disturbs them is unsure by up to about 1.6 eV.", "r²SCAN": -0.49, "PBEsol": -0.1}, {"member": "Ni", "note": "Relaxed again without the guest, the host of the form on the Mo ends in another form, 1.51 eV below the clean parted cell in r²SCAN. The guest's energies there count from that host. If it takes that form only once the guest has gone, they're too high by as much. So its faces are metastable, and the value of a guest that disturbs them is unsure by up to about 1.6 eV.", "PBEsol": -0.34, "RPBE": -0.43}, {"member": "Cu", "note": "Relaxed again without the guest, the host of the form on the Mo ends in another form, 1.51 eV below the clean parted cell in r²SCAN. The guest's energies there count from that host. If it takes that form only once the guest has gone, they're too high by as much. So its faces are metastable, and the value of a guest that disturbs them is unsure by up to about 1.6 eV.", "r²SCAN": -0.95, "PBEsol": -0.87, "RPBE": -0.97}, {"member": "Zn", "note": "Relaxed again without the guest, the host of the form on the Mo ends in another form, 1.51 eV below the clean parted cell in r²SCAN. The guest's energies there count from that host. If it takes that form only once the guest has gone, they're too high by as much. So its faces are metastable, and the value of a guest that disturbs them is unsure by up to about 1.6 eV.", "r²SCAN": -1.65, "PBEsol": -1.57, "RPBE": -1.64}, {"member": "Ga", "note": "Relaxed again without the guest, the host of the form on the Mo ends in another form, 1.51 eV below the clean parted cell in r²SCAN. The guest's energies there count from that host. If it takes that form only once the guest has gone, they're too high by as much. So its faces are metastable, and the value of a guest that disturbs them is unsure by up to about 1.6 eV.", "r²SCAN": -1.87, "PBEsol": -1.82, "RPBE": -1.81}, {"member": "Ge", "note": "So its faces are metastable, and the value of a guest that disturbs them is unsure by up to about 1.6 eV.", "r²SCAN": -1.88, "PBEsol": -1.74, "RPBE": -1.73}, {"member": "Y", "note": "Relaxed again without the guest, the host of the form on the Mo ends in another form, 1.51 eV below the clean parted cell in r²SCAN. The guest's energies there count from that host. If it takes that form only once the guest has gone, they're too high by as much. So its faces are metastable, and the value of a guest that disturbs them is unsure by up to about 1.6 eV.", "r²SCAN": -1.69, "PBEsol": -1.65, "RPBE": -1.49}, {"member": "Zr", "note": "Relaxed again without the guest, the host of the form on the Mo ends in another form, 1.51 eV below the clean parted cell in r²SCAN. The guest's energies there count from that host. If it takes that form only once the guest has gone, they're too high by as much. So its faces are metastable, and the value of a guest that disturbs them is unsure by up to about 1.6 eV.", "RPBE": -0.32}, {"member": "Nb", "note": "In r²SCAN, on the faces, the final single point has forces of up to 0.47 eV/Å, so the form may lie somewhat lower. So its faces are metastable, and the value of a guest that disturbs them is unsure by up to about 1.6 eV.", "r²SCAN": -0.01, "PBEsol": 0.01, "RPBE": 0.03}, {"member": "Ru", "note": "So its faces are metastable, and the value of a guest that disturbs them is unsure by up to about 1.6 eV.", "PBEsol": -0.23, "RPBE": -0.26}, {"member": "Pd", "note": "So its faces are metastable, and the value of a guest that disturbs them is unsure by up to about 1.6 eV.", "r²SCAN": -0.72, "PBEsol": -0.62, "RPBE": -0.68}, {"member": "Ag", "note": "So its faces are metastable, and the value of a guest that disturbs them is unsure by up to about 1.6 eV.", "r²SCAN": -1.32, "PBEsol": -1.23, "RPBE": -1.3}, {"member": "In", "note": "Relaxed again without the guest, the host of the form on the Mo ends in another form, 1.51 eV below the clean parted cell in r²SCAN. The guest's energies there count from that host. If it takes that form only once the guest has gone, they're too high by as much. So its faces are metastable, and the value of a guest that disturbs them is unsure by up to about 1.6 eV.", "r²SCAN": -2.05, "PBEsol": -2.06, "RPBE": -1.97}, {"member": "Sn", "note": "Relaxed again without the guest, the host of the form on the Mo ends in another form, 1.51 eV below the clean parted cell in r²SCAN. The guest's energies there count from that host. If it takes that form only once the guest has gone, they're too high by as much. So its faces are metastable, and the value of a guest that disturbs them is unsure by up to about 1.6 eV.", "r²SCAN": -2.19, "PBEsol": -2.13, "RPBE": -2.05}, {"member": "Sb", "note": "Relaxed again without the guest, the host of the form on the Mo ends in another form, 1.51 eV below the clean parted cell in r²SCAN. The guest's energies there count from that host. If it takes that form only once the guest has gone, they're too high by as much. So its faces are metastable, and the value of a guest that disturbs them is unsure by up to about 1.6 eV.", "r²SCAN": -2.54, "PBEsol": -2.4, "RPBE": -2.36}, {"member": "Hf", "note": "So its faces are metastable, and the value of a guest that disturbs them is unsure by up to about 1.6 eV.", "r²SCAN": -0.36, "PBEsol": -0.34, "RPBE": -0.29}, {"member": "Ta", "note": "So its faces are metastable, and the value of a guest that disturbs them is unsure by up to about 1.6 eV.", "r²SCAN": 0.01, "PBEsol": 0.05, "RPBE": 0.04}, {"member": "W", "note": "So its faces are metastable, and the value of a guest that disturbs them is unsure by up to about 1.6 eV.", "r²SCAN": -0.01, "PBEsol": -0.01, "RPBE": -0.01}, {"member": "Pt", "note": "So its faces are metastable, and the value of a guest that disturbs them is unsure by up to about 1.6 eV.", "r²SCAN": -0.74, "PBEsol": -0.65, "RPBE": -0.71}, {"member": "Au", "note": "So its faces are metastable, and the value of a guest that disturbs them is unsure by up to about 1.6 eV.", "r²SCAN": -1.33, "PBEsol": -1.2, "RPBE": -1.27}]}, {"quantity": "change in the ideal work of separation, in eV for each guest, when the interface is parted into two free faces, with the guest on the face of the other material", "methods_and_checks": [{"for": ["H", "B", "C", "N", "O", "F", "Mg", "Al", "Si", "P", "S", "Cl", "Ar", "Sc", "Ti", "Ni", "Cu", "Zn", "Ga", "Ge", "Y", "Zr", "Nb", "Ru", "Pd", "Ag", "In", "Sn", "Sb", "Hf", "Ta", "W", "Pt", "Au"], "about": "r²SCAN relaxations, from a learned potential's search, with the other methods as single points on those structures, scaled to their own lattices. They're at 0 K, with one guest in a small periodic cell. In our tests on 6 cases at interfaces, twice the area moved the lowest segregation energy by 0.04 eV on average (8% of the mean size, and at most 0.11 eV), and the change in the work of separation by 0.07 eV on average (8% of the mean size, and at most 0.18 eV). Harder searches on other potentials found a form over 0.05 eV lower, in the bulk or at the interface, in none of 20 random cases, and on the faces in 4 of 20. None of those tests had a compound wire or SiO2. This sort missed its lab check, of the sign of a guest's effect on adhesion. With the guest in the lowest form that counted on either face, r²SCAN (in some cases r²SCAN+rVV10) had the right sign in 12 of 13 cases where it lowers a measured adhesion, and in 6 of 11 where it raises one (3 of 11 before we found values on oxides' faces unsound, and stopped counting them). With the guest kept on the wire's face those were 9 of 13 and 9 of 11. Most of the measurements are loose, and a bare face can be far more reactive than a real one."}, {"for": ["Mn", "Co"], "about": "r²SCAN relaxations, from a learned potential's search, with the other methods as single points on those structures, scaled to their own lattices. They're at 0 K, with one guest in a small periodic cell. In our tests on 6 cases at interfaces, twice the area moved the lowest segregation energy by 0.04 eV on average (8% of the mean size, and at most 0.11 eV), and the change in the work of separation by 0.07 eV on average (8% of the mean size, and at most 0.18 eV). Harder searches on other potentials found a form over 0.05 eV lower, in the bulk or at the interface, in none of 20 random cases, and on the faces in 4 of 20. None of those tests had a compound wire or SiO2. This sort missed its lab check, of the sign of a guest's effect on adhesion. With the guest in the lowest form that counted on either face, r²SCAN (in some cases r²SCAN+rVV10) had the right sign in 12 of 13 cases where it lowers a measured adhesion, and in 6 of 11 where it raises one (3 of 11 before we found values on oxides' faces unsound, and stopped counting them). With the guest kept on the wire's face those were 9 of 13 and 9 of 11. Most of the measurements are loose, and a bare face can be far more reactive than a real one."}], "members": [{"member": "H", "note": "So its faces are metastable, and the value of a guest that disturbs them is unsure by up to about 1.6 eV.", "r²SCAN": 0.49, "PBEsol": 0.88, "RPBE": 0.54}, {"member": "B", "note": "So its faces are metastable, and the value of a guest that disturbs them is unsure by up to about 1.6 eV.", "r²SCAN": 4.07, "PBEsol": 4.34, "RPBE": 4.05}, {"member": "C", "note": "In PBEsol, at the interface, there's no value. Another form or spin state lies over 0.05 eV below r²SCAN's lowest there, in that method. So its faces are metastable, and the value of a guest that disturbs them is unsure by up to about 1.6 eV.", "r²SCAN": 3.51, "RPBE": 3.45}, {"member": "N", "note": "Relaxed again without the guest, the host of the form on the Mo ends in another form, 1.51 eV below the clean parted cell in r²SCAN. The guest's energies there count from that host. If it takes that form only once the guest has gone, they're too high by as much. So its faces are metastable, and the value of a guest that disturbs them is unsure by up to about 1.6 eV.", "r²SCAN": 2.96, "PBEsol": 3.03, "RPBE": 2.65}, {"member": "O", "note": "So its faces are metastable, and the value of a guest that disturbs them is unsure by up to about 1.6 eV.", "r²SCAN": -0.5, "PBEsol": -0.09, "RPBE": -0.83}, {"member": "F", "note": "Relaxed again without the guest, the host of the form on the Mo ends in another form, 1.51 eV below the clean parted cell in r²SCAN. The guest's energies there count from that host. If it takes that form only once the guest has gone, they're too high by as much. So its faces are metastable, and the value of a guest that disturbs them is unsure by up to about 1.6 eV.", "r²SCAN": -2.49, "PBEsol": -2.35, "RPBE": -2.67}, {"member": "Mg", "note": "So its faces are metastable, and the value of a guest that disturbs them is unsure by up to about 1.6 eV.", "r²SCAN": 1.04, "PBEsol": 1.04, "RPBE": 1.13}, {"member": "Al", "note": "So its faces are metastable, and the value of a guest that disturbs them is unsure by up to about 1.6 eV.", "r²SCAN": 1.91, "PBEsol": 1.88, "RPBE": 1.88}, {"member": "Si", "note": "So its faces are metastable, and the value of a guest that disturbs them is unsure by up to about 1.6 eV.", "r²SCAN": 2.97, "PBEsol": 3.18, "RPBE": 2.95}, {"member": "P", "note": "So its faces are metastable, and the value of a guest that disturbs them is unsure by up to about 1.6 eV.", "r²SCAN": 3.01, "PBEsol": 3.33, "RPBE": 2.97}, {"member": "S", "note": "So its faces are metastable, and the value of a guest that disturbs them is unsure by up to about 1.6 eV.", "r²SCAN": 0.96, "PBEsol": 1.9, "RPBE": 0.83}, {"member": "Cl", "note": "Relaxed again without the guest, the host of the form on the Mo ends in another form, 1.51 eV below the clean parted cell in r²SCAN. The guest's energies there count from that host. If it takes that form only once the guest has gone, they're too high by as much. So its faces are metastable, and the value of a guest that disturbs them is unsure by up to about 1.6 eV.", "r²SCAN": -3.08, "PBEsol": -2.59, "RPBE": -2.93}, {"member": "Ar", "note": "Relaxed again without the guest, the host of the form on the Mo ends in another form, 1.51 eV below the clean parted cell in r²SCAN. The guest's energies there count from that host. If it takes that form only once the guest has gone, they're too high by as much. So its faces are metastable, and the value of a guest that disturbs them is unsure by up to about 1.6 eV.", "r²SCAN": -5.07, "PBEsol": -4.83, "RPBE": -5.13}, {"member": "Sc", "note": "Relaxed again without the guest, the host of the form on the Mo ends in another form, 1.51 eV below the clean parted cell in r²SCAN. The guest's energies there count from that host. If it takes that form only once the guest has gone, they're too high by as much. So its faces are metastable, and the value of a guest that disturbs them is unsure by up to about 1.6 eV.", "r²SCAN": 2.7, "PBEsol": 2.65, "RPBE": 2.67}, {"member": "Ti", "note": "So its faces are metastable, and the value of a guest that disturbs them is unsure by up to about 1.6 eV.", "r²SCAN": 3.65, "PBEsol": 3.62, "RPBE": 3.54}, {"member": "Mn", "note": "So its faces are metastable, and the value of a guest that disturbs them is unsure by up to about 1.6 eV.", "r²SCAN": 2.16}, {"member": "Co", "note": "Relaxed again without the guest, the host of the form on the Mo ends in another form, 1.51 eV below the clean parted cell in r²SCAN. The guest's energies there count from that host. If it takes that form only once the guest has gone, they're too high by as much. So its faces are metastable, and the value of a guest that disturbs them is unsure by up to about 1.6 eV.", "r²SCAN": 3.23, "PBEsol": 4.1, "RPBE": 3.46}, {"member": "Ni", "note": "Relaxed again without the guest, the host of the form on the Mo ends in another form, 1.51 eV below the clean parted cell in r²SCAN. The guest's energies there count from that host. If it takes that form only once the guest has gone, they're too high by as much. So its faces are metastable, and the value of a guest that disturbs them is unsure by up to about 1.6 eV.", "r²SCAN": 3.14, "PBEsol": 3.42, "RPBE": 2.93}, {"member": "Cu", "note": "Relaxed again without the guest, the host of the form on the Mo ends in another form, 1.51 eV below the clean parted cell in r²SCAN. The guest's energies there count from that host. If it takes that form only once the guest has gone, they're too high by as much. So its faces are metastable, and the value of a guest that disturbs them is unsure by up to about 1.6 eV.", "r²SCAN": 2.37, "PBEsol": 2.6, "RPBE": 1.91}, {"member": "Zn", "note": "Relaxed again without the guest, the host of the form on the Mo ends in another form, 1.51 eV below the clean parted cell in r²SCAN. The guest's energies there count from that host. If it takes that form only once the guest has gone, they're too high by as much. So its faces are metastable, and the value of a guest that disturbs them is unsure by up to about 1.6 eV.", "r²SCAN": 1.38, "PBEsol": 1.55, "RPBE": 0.74}, {"member": "Ga", "note": "Relaxed again without the guest, the host of the form on the Mo ends in another form, 1.51 eV below the clean parted cell in r²SCAN. The guest's energies there count from that host. If it takes that form only once the guest has gone, they're too high by as much. So its faces are metastable, and the value of a guest that disturbs them is unsure by up to about 1.6 eV.", "r²SCAN": 1.71, "PBEsol": 1.86, "RPBE": 1.47}, {"member": "Ge", "note": "So its faces are metastable, and the value of a guest that disturbs them is unsure by up to about 1.6 eV.", "r²SCAN": 1.84, "PBEsol": 2.11, "RPBE": 1.77}, {"member": "Y", "note": "Relaxed again without the guest, the host of the form on the Mo ends in another form, 1.51 eV below the clean parted cell in r²SCAN. The guest's energies there count from that host. If it takes that form only once the guest has gone, they're too high by as much. So its faces are metastable, and the value of a guest that disturbs them is unsure by up to about 1.6 eV.", "r²SCAN": 1.88, "PBEsol": 1.95, "RPBE": 1.94}, {"member": "Zr", "note": "Relaxed again without the guest, the host of the form on the Mo ends in another form, 1.51 eV below the clean parted cell in r²SCAN. The guest's energies there count from that host. If it takes that form only once the guest has gone, they're too high by as much. So its faces are metastable, and the value of a guest that disturbs them is unsure by up to about 1.6 eV.", "r²SCAN": 3.85, "PBEsol": 3.88, "RPBE": 3.75}, {"member": "Nb", "note": "In r²SCAN, on the faces, the final single point has forces of up to 0.47 eV/Å, so the form may lie somewhat lower. So its faces are metastable, and the value of a guest that disturbs them is unsure by up to about 1.6 eV.", "r²SCAN": 4.51, "PBEsol": 4.82, "RPBE": 4.49}, {"member": "Ru", "note": "So its faces are metastable, and the value of a guest that disturbs them is unsure by up to about 1.6 eV.", "r²SCAN": 3.39, "PBEsol": 3.7, "RPBE": 3.29}, {"member": "Pd", "note": "So its faces are metastable, and the value of a guest that disturbs them is unsure by up to about 1.6 eV.", "r²SCAN": 1.95, "PBEsol": 2.18, "RPBE": 1.73}, {"member": "Ag", "note": "So its faces are metastable, and the value of a guest that disturbs them is unsure by up to about 1.6 eV.", "r²SCAN": 0.67, "PBEsol": 1.01, "RPBE": 0.32}, {"member": "In", "note": "Relaxed again without the guest, the host of the form on the Mo ends in another form, 1.51 eV below the clean parted cell in r²SCAN. The guest's energies there count from that host. If it takes that form only once the guest has gone, they're too high by as much. So its faces are metastable, and the value of a guest that disturbs them is unsure by up to about 1.6 eV.", "r²SCAN": 0.52, "PBEsol": 0.62, "RPBE": 0.36}, {"member": "Sn", "note": "Relaxed again without the guest, the host of the form on the Mo ends in another form, 1.51 eV below the clean parted cell in r²SCAN. The guest's energies there count from that host. If it takes that form only once the guest has gone, they're too high by as much. So its faces are metastable, and the value of a guest that disturbs them is unsure by up to about 1.6 eV.", "r²SCAN": 0.7, "PBEsol": 0.92, "RPBE": 0.73}, {"member": "Sb", "note": "Relaxed again without the guest, the host of the form on the Mo ends in another form, 1.51 eV below the clean parted cell in r²SCAN. The guest's energies there count from that host. If it takes that form only once the guest has gone, they're too high by as much. So its faces are metastable, and the value of a guest that disturbs them is unsure by up to about 1.6 eV.", "r²SCAN": 0.45, "PBEsol": 0.75, "RPBE": 0.53}, {"member": "Hf", "note": "So its faces are metastable, and the value of a guest that disturbs them is unsure by up to about 1.6 eV.", "r²SCAN": 4.15, "PBEsol": 4.05, "RPBE": 3.84}, {"member": "Ta", "note": "So its faces are metastable, and the value of a guest that disturbs them is unsure by up to about 1.6 eV.", "r²SCAN": 5.07, "PBEsol": 5.31, "RPBE": 4.99}, {"member": "W", "note": "So its faces are metastable, and the value of a guest that disturbs them is unsure by up to about 1.6 eV.", "r²SCAN": 5.35, "PBEsol": 5.56, "RPBE": 5.21}, {"member": "Pt", "note": "So its faces are metastable, and the value of a guest that disturbs them is unsure by up to about 1.6 eV.", "r²SCAN": 2.49, "PBEsol": 3.1, "RPBE": 2.16}, {"member": "Au", "note": "So its faces are metastable, and the value of a guest that disturbs them is unsure by up to about 1.6 eV.", "r²SCAN": 0.63, "PBEsol": 1.1, "RPBE": 0.3}]}]}